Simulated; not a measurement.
{"formula": "Os", "space_group": "P6_3/mmc", "property": "relaxed structure and ground state", "method": {"name": "rev-vdW-DF2", "program": "VASP 6.6.1", "in_general": "The crystal is relaxed with density functional theory in VASP, a plane-wave PAW code, using rev-vdW-DF2, a nonlocal van der Waals functional, with spin. DFT starts from a learned potential's guess (PET-MAD or PET-OMat) where that lies near the starting structure, and from the starting structure too where the guess goes far. A few collinear magnetic orders are tried wherever a moment survives, and the relaxation keeps the starting symmetry unless such an order lowers it. All this is at 0 K, for perfectly ordered crystals, without zero-point energy, spin–orbit coupling or a Hubbard U. VASP gives the energies, forces and stresses, and our own optimiser moves the atoms and the cell, with the stress corrected for the finite cutoff."}, "values": {"volume_Å3_per_atom": 14.14, "density_g_per_cm3": 22.34, "formation_energy_eV_per_atom": 0.0, "band_gap_eV": 0.0, "magnetic_order": "none"}, "structure": {"cell": {"a": 2.745, "c": 4.333}, "sites": [["Os", "2c", "1/3", "2/3", 0.25]], "relaxed_in": "rev-vdW-DF2", "starting_structure": "a measured one from the Crystallography Open Database", "before_relaxation": {"space_group": "P6_3/mmc", "cell": {"a": 2.734, "c": 4.32}, "sites": [["Os", "2c", "1/3", "2/3", 0.25]]}}, "measured": ["Measured at an unlisted temperature: a = 2.734 Å and c = 4.320 Å (Zapiski Vserossijskogo Mineralogicheskogo Obshchestva 127, 41, 1998; COD 9017843). The relaxed volume is 1.1% larger."], "notes_on_the_results": {"notes": ["Relaxed Os: space group P6_3/mmc, 2 atoms in the primitive cell, 14.14 Å³ per atom, 22.34 g/cm³", "Neighbours: Os has 12 Os (6 at 2.68 and 6 at 2.75 Å) [anticuboctahedron].", "Formation energy: 0.000 eV per atom, from hcp Os (space group P6_3/mmc).", "Magnetism: no moments. No lower state came from starting with parallel spins.", "Band gap (rev-vdW-DF2): none, so it is a metal. The density of states at the Fermi level, averaged over about 0.1 eV, is 0.61 per eV per atom."]}, "run_times": {"this_calculation": ["VASP, rev-vdW-DF2 single point, 3 runs (2 atoms, light settings): from 13 s (1,764 k-points) to 20 s (1,764 k-points, spin-polarised) on 16 vCPUs, summing to 52 s.", "The learned potential PET-OMat, finite-difference Hessian to precondition DFT's relaxation, 2 runs (2 atoms): 9 s each on 4 vCPUs (AMD EPYC).", "VASP, rev-vdW-DF2 relaxation, 2 runs (2 atoms): 42 s (4,332 k-points, 2 steps) and 43 s (2,025 k-points, 3 steps) on 16 vCPUs (AMD EPYC).", "VASP, rev-vdW-DF2 single point with band energies (2 atoms, 1,764 k-points, bands at 300 k-points): 27 s on 16 vCPUs (AMD EPYC).", "Together these used 45 vCPU-minutes."]}}